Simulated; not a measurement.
{"formula": "Ti5MoSn2", "space_group": "I4/mmm", "property": "electric field gradients and quadrupole couplings", "method": {"name": "r²SCAN", "program": "dft", "known_error": "In our tests on 74 crystals, none a known magnet or with a U, 83 quadrupole couplings lay typically 10% from the measured ones, but small ones can be far off, and in four salts with nearly degenerate d orbitals Fe's Mössbauer splittings were mostly 1.6 to 3 times too large."}, "notes": ["The gradients are for atoms at rest. Vzz is the tensor's principal value of largest size. A coupling is the size of eQVzz/h, for the isotope's tabulated quadrupole moment Q (Stone, IAEA, INDC(NDS)-0833, 2021). A site's number counts its element's sites in the structure's order.", "Spin–orbit coupling is left out, which can move the gradients at and beside Sn. In our tests it moved some heavy elements' by next to nothing, and Bi's in Bi₂Se₃ by over half.", "The gradients are those of the magnetic state, whose order, uneven filling of the orbitals or slight distortion can give a site a gradient or an asymmetry that the structure's symmetry forbids. Where it makes a site's atoms differ, the largest is given. An NQR line leaves out the hyperfine field of that order, which would split it.", "The remaining notes are on the crystal's structure and ground state.", "r²SCAN can give a metal moments that are too large, or that the real one lacks, and can choose the wrong order."], "caution": "Some of these results are doubtful; see the notes after them.", "structure": {"cell": {"a": 4.81, "c": 12.168}, "sites": [["Ti", "2a", 0, 0, 0], ["Ti", "8g", 0, 0.5, 0.1154], ["Mo", "2b", 0, 0, 0.5], ["Sn", "4e", 0, 0, 0.2504]], "relaxed_in": "r²SCAN", "starting_structure": "a calculated one from the Alexandria database"}, "values": {"sites": {"Ti1": {"Vzz_1e21_V_per_m2": 4.95, "asymmetry": 0.03, "Vzz_axis": "along c (towards a neighbouring Sn)", "isotope": "49Ti", "quadrupole_coupling_size_MHz": 29.6, "highest_NQR_line_MHz": 6.33}, "Ti2": {"Vzz_1e21_V_per_m2": 2.01, "asymmetry": 0.44, "Vzz_axis": "at right angles to c", "isotope": "49Ti", "quadrupole_coupling_size_MHz": 12.0, "highest_NQR_line_MHz": 2.52}, "Mo": {"Vzz_1e21_V_per_m2": 8.45, "asymmetry": 0.04, "isotope": "95Mo", "quadrupole_coupling_size_MHz": 4.49, "highest_NQR_line_MHz": 1.35}, "Sn": {"Vzz_1e21_V_per_m2": -9.27, "asymmetry": 0.05}}}, "ground_state": {"method": "r²SCAN", "program": "dft", "energy_above_hull_meV_per_atom": 68, "magnetic_order": "antiferromagnetic"}, "notes_on_the_results": {"notes": ["At Mo and Sn, a coarser mesh of k-points may change the gradient by up to a quarter, or by 0.04 × 10²¹ V/m² where it is small."]}, "run_times": {"this_property": ["r²SCAN single point with electric field gradients, 2 runs (16 atoms, spin-polarised): 79 s (672 k-points) and 91 s (300 k-points) on 16 vCPUs."]}}